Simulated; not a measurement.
{"formula": "SrAgSn", "space_group": "Pnma", "property": "Mössbauer parameters", "of": {"nucleus": "119Sn"}, "method": {"name": "r²SCAN", "program": "dft", "known_error": "In our tests its isomer shifts missed 27 measured ones by 0.12 mm/s on average, and its splittings were typically a quarter off, and too large for tin(II)."}, "notes": ["The parameters are for atoms at rest. Velocities are for the γ ray of 23.87 keV. The splitting has the sign of eQVzz, for the excited level's tabulated quadrupole moment Q of −132 mb (Stone, IAEA, INDC(NDS)-0833, 2021).", "The isomer shift is against CaSnO₃ or SnO₂, from the density at the nucleus by a straight line that is fitted to the measured shifts of 27 sites. How well it ranks similar crystals hasn't been tested.", "Spin–orbit coupling is left out, which can move the gradients at and beside Sn. In our tests it moved some heavy elements' by next to nothing, and Bi's in Bi₂Se₃ by over half."], "caution": "The crystal's structure or ground state is in some doubt; see the notes after the results.", "structure": {"cell": {"a": 7.957, "b": 4.891, "c": 8.384}, "sites": [["Sr", "4c", 0.0046, 0.25, 0.2036], ["Ag", "4c", 0.3119, 0.25, 0.9172], ["Sn", "4c", 0.1944, 0.25, 0.5892]], "relaxed_in": "r²SCAN", "starting_structure": "a calculated one from the Open Quantum Materials Database"}, "values": {"sites": {"Sn": {"isomer_shift_mm_per_s": 1.97, "quadrupole_splitting_mm_per_s": -1.01, "Vzz_1e21_V_per_m2": 12.1, "asymmetry": 0.23, "Vzz_axis": "at 76° to its shortest bond (to Ag)"}}}, "ground_state": {"method": "r²SCAN", "program": "dft", "energy_above_hull_meV_per_atom": 33, "magnetic_order": "none"}, "notes_on_the_results": {"notes": ["By Löwdin's projections, Sn's valence shell holds 1.42 s and 3.21 p electrons, of which the p orbital along the axis of Vzz holds 0.98 electrons, and the two across it 1.12 each on average. These counts move charge from anions to cations, so they compare only between sites with like neighbours, and to about 0.03 electron. In our tests an imbalance of under 0.2 electron followed the gradient poorly. In a few test crystals an s electron was worth about +3.6 mm/s of shift, and a p electron −0.4.", "The remaining notes are on the crystal's structure and ground state.", "The crystal lies 33 meV per atom above another structure of this formula, one built by analogy with a form of EuAgSn, in space group Imm2."]}, "run_times": {"this_property": ["r²SCAN single point with electric field gradients, 2 runs (12 atoms): 14 s (300 k-points) and 19 s (600 k-points) on 16 vCPUs (Intel Xeon).", "r²SCAN single point (12 atoms, 300 k-points): 16 s on 16 vCPUs (Intel Xeon).", "Together these used 13 vCPU-minutes."]}}